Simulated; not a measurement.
{"formula": "Ti3Ge", "space_group": "I-4", "property": "relaxed structure and formation energy", "method": {"name": "r²SCAN", "program": "dft", "known_error": "On alloys and other crystals with few anions or none in our tests, it missed measured formation enthalpies by 0.05 eV per atom and volumes by 1.5% on average."}, "notes": ["A learned potential took the relaxation's first steps, and DFT finished it. No distortion of lower symmetry was looked for, except any that an order of spins or orbitals brings, so the crystal may be unstable against one.", "The hull is built from a list of measured and predicted phases of these elements, in the same method. Most of those were relaxed by a learned potential and then loosely by DFT, which in a few left the potential's cell as it was.", "In our tests the cohesive energies of 22 transition metals missed by 0.4 eV per atom on average, and a compound carries its elements' errors in proportion.", "The states at the Fermi level are averaged over about 0.1 eV.", "A label such as Ti1 counts that element's sites, in the structure's order.", "The formation energy is relative to ω-Ti (lower in r²SCAN than its usual form) and diamond Ge.", "A real form can lie above another if it is made at high pressure or temperature. DFT can also misrank two forms, as r²SCAN puts rutile above anatase, and hcp Co above bcc."], "caution": "Some of these results are doubtful; see the notes after them.", "values": {"formation_energy_eV_per_atom": -0.487, "energy_above_hull_meV_per_atom": 16, "cohesive_energy_eV_per_atom": 4.97, "band_gap_eV": 0.0, "states_at_fermi_level_per_eV_per_atom": 0.82, "unenhanced_sommerfeld_coefficient_mJ_per_K2_per_mol_of_atoms": 1.94, "density_g_per_cm3": 5.36, "volume_Å3_per_atom": 16.74, "magnetic_order": "antiferromagnetic", "kind_of_order_is_decided_in_this_method": false, "net_moment_μB_per_formula_unit": 0.0, "dimensions_of_bonding": 3, "is_polar": false, "nearest_neighbours_Å": {"Ti–Ge": 2.58}, "neighbours": {"Ti1": "4 Ge at 2.62 to 2.68 Å and 10 Ti at 2.85 to 3.49 Å", "Ti2": "2 Ge at 2.62 and 2.75 Å and 10 Ti at 2.77 to 3.28 Å", "Ti3": "3 Ge (1 at 2.58, 1 at 2.67 and 1 at 2.76 Å) and 10 Ti at 2.80 to 3.28 Å", "Ge": "9 Ti at 2.58 to 2.76 Å"}, "shortest_distances_of_other_pairs_Å": {"Ge–Ge": 3.84}, "lowest_mixture_of_other_formulas": [{"formula": "Ti2Ge", "space_group": "P-62m", "share_of_atoms": 0.75, "formation_energy_eV_per_atom": -0.67, "structure_is_from": "Alexandria"}, {"formula": "Ti", "share_of_atoms": 0.25}], "energy_above_that_mixture_meV_per_atom": 16}, "structure": {"cell": {"a": 10.205, "c": 5.143}, "sites": [["Ti", "8g", 0.0281, 0.1449, 0.2313], ["Ti", "8g", 0.0834, 0.6073, 0.0358], ["Ti", "8g", 0.1842, 0.7172, 0.4933], ["Ge", "8g", 0.037, 0.2081, 0.7264]], "relaxed_in": "r²SCAN", "before_relaxation": {"source": "a calculated one from the Materials Project", "space_group": "I-4", "cell": {"a": 10.199, "c": 5.148}, "sites": [["Ti", "8g", 0.0279, 0.1445, 0.2315], ["Ti", "8g", 0.0843, 0.6071, 0.0398], ["Ti", "8g", 0.1841, 0.7167, 0.4928], ["Ge", "8g", 0.0365, 0.2085, 0.7264]]}}, "notes_on_the_results": {"notes": ["Another structure of this formula, one built by analogy in space group P4_2/n, lies 10 meV per atom below the crystal. That structure has a formation energy of −0.496 eV per atom and 16.9 Å³ per atom, and is listed with 32 atoms in its primitive cell. On its own mesh of k-points, that structure's gap is zero in r²SCAN (a full calculation may find another magnetic order).", "The relaxed crystal is itself among the listed phases, one from the Materials Project, and the Materials Project or the COD lists a sample in its space group.", "The magnetic order is undecided, since the lowest states are too close to rank with confidence. DFT often gives a metal weak moments that the real one lacks, so this one's may not be real."]}, "run_times": {"relaxation_and_ground_state": ["r²SCAN single point, 2 runs (16 atoms): 41 s (160 k-points, light settings) and 72 s (45 k-points, spin-polarised) on 4 vCPUs.", "r²SCAN single point, 13 runs (16 atoms): from 23 s (320 k-points) to 9.2 min (160 k-points, spin-polarised, light settings) on 16 vCPUs, summing to 49 min.", "r²SCAN relaxation, 3 runs (16 atoms, spin-polarised, 5 steps): from 3.9 min (160 k-points) to 11 min (320 k-points) on 16 vCPUs, summing to 21 min.", "r²SCAN single point with band energies (16 atoms, 320 k-points, bands at 309 k-points, spin-polarised): 9.2 min on 16 vCPUs (Intel Xeon).", "Together these used 21 vCPU-hours."]}}